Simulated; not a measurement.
{"formula": "Y2IrPdIn4", "space_group": "Amm2", "property": "relaxed structure and formation energy", "method": {"name": "r²SCAN", "program": "dft", "known_error": "On alloys and other crystals with few anions or none in our tests, it missed measured formation enthalpies by 0.05 eV per atom and volumes by 1.5% on average. Its competing phases and elements may have used any of our builds. Put on one zero, their energies agreed within 0.13 meV per atom in nine of ten, but about one magnetic run in fifty ended in another state."}, "notes": ["A learned potential took the relaxation's first steps, and DFT finished it. No distortion of lower symmetry was looked for, except any that an order of spins or orbitals brings, so the crystal may be unstable against one.", "The values with spin–orbit coupling rest on a further run, with no atom moved. All the others leave it out.", "The hull is built from a list of measured and predicted phases of these elements, in the same method. Most of those were relaxed by a learned potential and then loosely by DFT, which in a few left the potential's cell as it was.", "In our tests the cohesive energies of 22 transition metals missed by 0.4 eV per atom on average, and a compound carries its elements' errors in proportion.", "The states at the Fermi level are averaged over about 0.1 eV.", "A label such as Y1 counts that element's sites, in the structure's order.", "Our list of phases has no other structure of this formula, so none was compared."], "values": {"formation_energy_eV_per_atom": -0.714, "energy_above_hull_meV_per_atom": 7, "cohesive_energy_eV_per_atom": 4.35, "band_gap_eV": 0.0, "states_at_fermi_level_per_eV_per_atom": 0.52, "unenhanced_sommerfeld_coefficient_mJ_per_K2_per_mol_of_atoms": 1.22, "density_g_per_cm3": 8.87, "volume_Å3_per_atom": 21.9, "magnetic_order": "none", "formation_energy_with_spin_orbit_eV_per_atom": -0.714, "band_gap_with_spin_orbit_eV": 0.0, "states_at_fermi_level_with_spin_orbit_per_eV_per_atom": 0.51, "dimensions_of_bonding": 3, "is_polar": true, "nearest_neighbours_Å": {"Ir–In": 2.74, "Pd–In": 2.75, "Y–Pd": 2.97, "Y–Ir": 3.0}, "neighbours": {"Y1": "3 Ir (1 at 3.00 and 2 at 3.13 Å) and 10 In (4 at 3.25, 2 at 3.35 and 4 at 3.48 Å)", "Y2": "3 Pd (1 at 2.97 and 2 at 3.15 Å) and 10 In (4 at 3.26, 2 at 3.38 and 4 at 3.47 Å)", "Ir": "6 In (2 at 2.74 and 4 at 2.79 Å) and 3 Y (1 at 3.00 and 2 at 3.13 Å)", "Pd": "6 In (2 at 2.75 and 4 at 2.79 Å) and 3 Y (1 at 2.97 and 2 at 3.15 Å)", "In1": "1 Pd at 2.75 Å, 2 Ir at 2.79 Å, 4 In (1 at 3.03, 1 at 3.04 and 2 at 3.27 Å) and 5 Y (2 at 3.26, 1 at 3.35 and 2 at 3.48 Å)", "In2": "1 Ir at 2.74 Å, 2 Pd at 2.79 Å, 4 In (1 at 3.03, 1 at 3.05 and 2 at 3.27 Å) and 5 Y (2 at 3.25, 1 at 3.38 and 2 at 3.47 Å)"}, "lowest_mixture_of_other_formulas": [{"formula": "YIrIn2", "space_group": "Cmcm", "share_of_atoms": 0.5, "formation_energy_eV_per_atom": -0.673, "structure_is_by_analogy": true}, {"formula": "YPdIn2", "space_group": "I4mm", "share_of_atoms": 0.5, "formation_energy_eV_per_atom": -0.771, "structure_is_by_analogy": true}], "energy_above_that_mixture_meV_per_atom": 7}, "structure": {"cell": {"a": 7.611, "b": 4.411, "c": 10.437}, "sites": [["Y", "2a", 0, 0, 0], ["Y", "2b", 0.5, 0, 0.1442], ["Ir", "2a", 0, 0, 0.2872], ["Pd", "2b", 0.5, 0, 0.8601], ["In", "4c", 0.1995, 0, 0.7136], ["In", "4c", 0.2997, 0, 0.433]], "relaxed_in": "r²SCAN", "before_relaxation": {"source": "a calculated one from the Open Quantum Materials Database", "space_group": "Amm2", "cell": {"a": 7.574, "b": 4.472, "c": 10.494}, "sites": [["Y", "2a", 0, 0, 0], ["Y", "2b", 0.5, 0, 0.1462], ["Ir", "2a", 0, 0, 0.2861], ["Pd", "2b", 0.5, 0, 0.8627], ["In", "4c", 0.2001, 0, 0.7126], ["In", "4c", 0.2997, 0, 0.4349]]}}, "notes_on_the_results": {"notes": ["The formation energy is relative to hcp Y (ferromagnetic in r²SCAN, unlike the real metal; the moments lower that metal by about 40 meV per Y atom), fcc Ir, fcc Pd (ferromagnetic in r²SCAN, unlike the real metal; the moments lower that metal by about 10 meV per Pd atom) and tetragonal In.", "No lower state came from starting with parallel or opposed spins."]}, "run_times": {"relaxation_and_ground_state": ["The learned potential PET-MAD, first guess at the structure, which DFT may not use (8 atoms): 15 s on 4 vCPUs (Intel Xeon).", "r²SCAN single point, 8 runs (8 atoms): from 12 s (240 k-points, light settings) to 29 s (240 k-points, spin-polarised, light settings) on 4 vCPUs (AMD EPYC), summing to 3.0 min.", "r²SCAN single point, 4 runs (16 atoms, spin-polarised, light settings): from 12 s (120 k-points) to 32 s (128 k-points) on 16 vCPUs (AMD EPYC), summing to 92 s.", "r²SCAN relaxation, 2 runs (8 atoms): 15 s (540 k-points, 4 steps) and 18 s (240 k-points, 6 steps) on 16 vCPUs (AMD EPYC).", "r²SCAN single point with band energies (8 atoms, 300 k-points, bands at 244 k-points): 17 s on 16 vCPUs (AMD EPYC).", "r²SCAN single point with density of states (8 atoms, 108 k-points, 864-point k-mesh for the density of states): 31 s on 4 vCPUs (AMD EPYC).", "r²SCAN+SOC single point with density of states (8 atoms, 108 k-points, 864-point k-mesh for the density of states): 28 s on 16 vCPUs (AMD EPYC).", "Together these used 60 vCPU-minutes."]}}